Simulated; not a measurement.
{"property": "core-level binding energies and their shifts (XPS)", "surface": "bare Mo(110)", "species": "RuO4 (ruthenium tetroxide), adsorbed whole. 3 of its O are each bonded to 3 Mo of the surface.", "structure_from": "r²SCAN+rVV10 in our DFT code relaxed it, after a search with a learned potential. It's the lowest structure found in which the adsorbate stays whole, but the search also met a lower product of a reaction. In that functional it lies at -8.13 eV from the clean slab and the free adsorbate.", "series": ["Core levels after adsorption of compounds of Ru on bare Mo(110), changing the ligands", "Core levels after adsorption of RuO4 on the close-packed faces of bare metals, changing the metal", "Core levels after adsorption of RuO4 on the metals, nitrides and oxides that meet in selective deposition, changing the surface"], "slab": "The slab was cut from the bulk crystal, with 4 atomic layers. The lowest 2 are held at the bulk's places. Here its cell has 64 Mo, Ru and 4 O in all, on 1.12 nm², which makes 0.89 of the added species per nm².", "definition": "A binding energy is the energy that takes one electron out of that atom's core shell, with the other electrons relaxed and the nuclei held, as in the main line of an X-ray photoelectron spectrum (XPS). It counts from the Fermi level. For a shift from a gas, the clean face's work function is added. A shift is this line less the other, so that a positive one is a higher binding energy. Its initial-state part is the change in the depth of the shell's Kohn–Sham level without a hole, and its final-state part is the rest, which is negative where the hole is better screened. Satellites, multiplets and vibrations are left out.", "method": "Plane-wave PAW DFT in VASP 6.6.1, in r²SCAN, RPBE and PBEsol, all on that one structure, with a cutoff of 450 eV, real-space projectors, Gaussian smearing of 0.15 eV, a Γ-centred 3×3 mesh, and the Coulomb kernel cut off across the vacuum. The PAW files are Mo_sv, Ru and O. Each energy is the difference of two self-consistent total energies, with and without the hole (ΔSCF). The hole is spherical and has no spin, and the rest of the core is frozen. The runs have no spin. The electron goes to the Fermi level. Our own classical correction, for a charge and its mirror image with the calculated dipole, takes out the repulsion of the hole's periodic images. Charges are Bader's, from critic2, and count the hole's own. They're only a rough guide to a shift, since a hole makes its atom's basin swell, and the border between two atoms of one element moves easily. So a species' gain of Bader electrons overstates what the hole draws from the slab, most of all where its atom is bonded to the surface. A bond here is a distance within about 0.4 Å of the sum of two covalent radii.", "scale": "The calculation gives only differences, so each functional is made to match one measured line of each element, which no shift depends on: Ru 3d5/2 at 280 eV from the Fermi level in ruthenium (as given by the X-Ray Data Booklet); O 1s at 539.9 eV in H2O gas (as given by Ozaki et al., 2016); Mo 3d5/2 at 227.9 eV from the Fermi level in molybdenum (as given by the X-Ray Data Booklet).", "known_errors": "Our lab check was on faces of metals, clean and with atoms or small molecules. r²SCAN missed 19 measured shifts of the substrate's own top atoms by 0.07 eV on average, or 20% of their mean size (RPBE by 0.06 eV and PBEsol by 0.06 eV), and by 0.1 at most, and had the right sign in 15 of the 15 of 0.2 eV or more. It missed 34 binding energies by 0.20 eV on average, or 0.05% (RPBE by 0.26 eV and PBEsol by 0.27 eV), and by 0.7 at most. In a change of those from one species or surface to another it missed by 0.29 eV, or 23% of the changes' mean size. That met our own marks. It had no case like this one, with such a species on this sort of substrate, so these values' errors may be larger. A transition metal's own line in a compound is less sure: r²SCAN missed 6 measured shifts of Ti, Cr, Fe and Co between gases by 0.45 eV on average, or 18% (HSE06 by 0.30 eV). The scale of Ru is set in a metallic crystal, and carries over to other materials less well. On such scales r²SCAN's binding energies of gases were off from measurements by -0.1 to +0.1 eV for Sn, -1.2 to -0.3 eV for Ti, -1.1 to -0.3 eV for Cr, +0.3 to +0.4 eV for Fe and +0.2 to +0.9 eV for Co (at most 0.3%), and no other element was tested. A distance between such a line and another element's has that error too, and shifts between like compounds should be surer. On the molecules by which we chose the PAW files, r²SCAN's shifts differed on average from those of all-electron PySCF, whose whole core relaxes, by 0.34 eV for Ru (5%; 3 molecules; 0.07 eV in the final-state part alone), 0.03 eV for O (2%; 8 molecules; 0.05 eV in the final-state part alone) and 0.17 eV for Mo (3%; 4 molecules; 0.04 eV in the final-state part alone). In tests on Al, Cu or Ru, a line moved by 0.02 eV on average and 0.07 at most with the holes twice as far apart, at the same coverage (6 holes, in PBEsol); by 0.01 eV on average and 0.02 at most with a finer k-mesh (6 holes, in PBEsol); by 0.04 eV on average and 0.14 at most with a cutoff of 600 eV and exact projectors (6 holes, in r²SCAN). At the top of a tall species the holes' distance moved one by 0.11 eV. No thicker slab of a metal was tested. No shift of a surface species from a free molecule was checked against measurements, and such a one also has the error of the face's vacuum level. The lines are for this coverage, and include the field of the species in the other cells. In three PBEsol tests outside metals, a quarter of the coverage moved a line by 0.14 to 0.37 eV, or 14 to 27% of the species' change to the vacuum level. A line also depends on its structure: bonds 0.02 Å shorter moved one molecule's Hf 4f by 0.22 eV.", "doubts_on_the_structure": ["It counts as whole, but has 3 Ru–O bonds stretched by over 18%, and so has gone part of the way to a reaction."], "substrate": {"about": "Its own lines are of a hole in a supercell of 64 atoms of the bulk crystal, at the slab's calculated lattice. The scales' crystals have lattices of their own, so even a pure metal's line can differ a little from the one that sets its scale.", "binding_energy_eV": {"Mo 3d5/2": {"r²SCAN": 227.9, "RPBE": 227.9, "PBEsol": 227.9}}, "clean_face's_work_function_eV": {"r²SCAN": 4.63, "RPBE": 4.45, "PBEsol": 4.74}, "work_function_with_the_species_in_r²SCAN_eV": 4.94}, "lines": [{"line": "Ru 3d5/2", "atom": "Ru1", "which_is": "Ru in RuO4, bonded to 4 O", "atoms_like_it_with_itself": 1, "bond_lengths_ang": {"O": [1.65, 2.08, 2.08, 2.08]}, "height_over_the_clean_face's_outermost_heavy_atom_ang": 2.7, "binding_energy_eV": {"r²SCAN": 281.05, "RPBE": 280.78, "PBEsol": 280.74}, "shifts": [{"from": "free RuO4's Ru bonded to 4 O", "eV": {"r²SCAN": -9.97, "RPBE": -9.65, "PBEsol": -9.37}, "initial-state_part_in_r²SCAN_eV": -5.81, "final-state_part_in_r²SCAN_eV": -4.16}], "in_r²SCAN": {"bader_charge_without_and_with_the_hole_e": [1.38, 1.01], "species'_gain_of_bader_electrons_with_the_hole": 1.1, "correction_for_the_hole's_images_already_included_eV": 0.0}}, {"line": "O 1s", "atom": "O2", "which_is": "O in RuO4, bonded to Ru, and to 3 Mo of the surface", "atoms_like_it_with_itself": 3, "bond_lengths_ang": {"Ru": [2.08], "surface Mo": [2.07, 2.14, 2.19]}, "height_over_the_clean_face's_outermost_heavy_atom_ang": 1.3, "binding_energy_eV": {"r²SCAN": 530.86, "RPBE": 530.92, "PBEsol": 531.17}, "shifts": [{"from": "free RuO4's O bonded to Ru", "eV": {"r²SCAN": -3.82, "RPBE": -3.79, "PBEsol": -3.51}, "initial-state_part_in_r²SCAN_eV": -0.89, "final-state_part_in_r²SCAN_eV": -2.93}], "in_r²SCAN": {"bader_charge_without_and_with_the_hole_e": [-1.11, -0.78], "species'_gain_of_bader_electrons_with_the_hole": 0.73, "range_of_the_like_atoms'_initial-state_shifts_from_this_one_eV": [-0.07, 0.0], "correction_for_the_hole's_images_already_included_eV": 0.0}}, {"line": "O 1s", "atom": "O3", "which_is": "O in RuO4, bonded to Ru", "atoms_like_it_with_itself": 1, "bond_lengths_ang": {"Ru": [1.65]}, "height_over_the_clean_face's_outermost_heavy_atom_ang": 4.3, "doubt": "The hole draws much of an electron from the slab, although it lies over 4 Å above the surface. That state may be weak in a spectrum, whose main line would then lie higher.", "binding_energy_eV": {"r²SCAN": 529.98, "RPBE": 530.03, "PBEsol": 530.17}, "shifts": [{"from": "free RuO4's O bonded to Ru", "eV": {"r²SCAN": -4.71, "RPBE": -4.68, "PBEsol": -4.51}, "initial-state_part_in_r²SCAN_eV": -1.1, "final-state_part_in_r²SCAN_eV": -3.61}], "in_r²SCAN": {"bader_charge_without_and_with_the_hole_e": [-0.62, -0.52], "species'_gain_of_bader_electrons_with_the_hole": 0.95, "correction_for_the_hole's_images_already_included_eV": 0.0}}, {"line": "Mo 3d5/2", "atom": "Mo4", "which_is": "surface Mo bonded to 10 Mo, and to 3 O of the species", "atoms_like_it_with_itself": 1, "bond_lengths_ang": {"Mo": "2.64 to 3.07", "species O": [2.08, 2.14, 2.14]}, "height_over_the_clean_face's_outermost_heavy_atom_ang": -0.1, "binding_energy_eV": {"r²SCAN": 228.14, "RPBE": 228.14, "PBEsol": 228.14}, "shifts": [{"from": "the substrate's own line", "eV": {"r²SCAN": 0.24, "RPBE": 0.24, "PBEsol": 0.25}, "initial-state_part_in_r²SCAN_eV": 0.34, "final-state_part_in_r²SCAN_eV": -0.1}], "in_r²SCAN": {"bader_charge_without_and_with_the_hole_e": [0.68, 0.23], "correction_for_the_hole's_images_already_included_eV": 0.0}}, {"line": "Mo 3d5/2", "atom": "Mo5", "which_is": "surface Mo bonded to 10 Mo, and to O of the species", "atoms_like_it_with_itself": 6, "bond_lengths_ang": {"Mo": "2.66 to 3.21", "species O": [2.16]}, "height_over_the_clean_face's_outermost_heavy_atom_ang": 0.1, "binding_energy_eV": {"r²SCAN": 227.89, "RPBE": 227.86, "PBEsol": 227.86}, "shifts": [{"from": "the substrate's own line", "eV": {"r²SCAN": -0.01, "RPBE": -0.04, "PBEsol": -0.03}, "initial-state_part_in_r²SCAN_eV": 0.17, "final-state_part_in_r²SCAN_eV": -0.18}], "in_r²SCAN": {"bader_charge_without_and_with_the_hole_e": [0.25, -0.18], "range_of_the_like_atoms'_initial-state_shifts_from_this_one_eV": [-0.07, 0.08], "correction_for_the_hole's_images_already_included_eV": 0.0}}], "agreement_of_the_functionals": {"shifts_whose_sign_they_agree_on": 4, "shifts_whose_sign_they_disagree_on": 0, "other_shifts_within_0.1_eV_of_zero_in_one_or_more": 1, "their_mean_span": "0.23 eV, or 6% of the shifts' mean size"}, "clean_face's_top_atoms'_binding_energies_in_r²SCAN_eV": ["Mo bonded to 10 Mo, 0.0 Å deep: 227.71", "Mo bonded to 14 Mo, 2.1 Å deep: 228.03"], "structure": {"about": "In Å, with z along the outward normal. The atoms with lines are numbered, and the rest of the species and the slab's nearest atoms follow.", "cell_ang": [[10.891, 0.0, 0.0], [-3.63, 10.268, 0.0], [0.0, 0.0, 21.0]], "atoms": ["Ru1 0.00 0.00 0.00", "O2 0.31 1.55 -1.35", "O3 -0.07 0.05 1.64", "Mo4 0.08 -0.05 -2.75", "Mo5 2.83 -0.13 -2.63", "O -1.35 -0.81 -1.35", "O 1.31 -0.92 -1.32", "Mo -2.72 0.02 -2.66", "Mo -0.93 2.56 -2.66", "Mo 1.07 -2.63 -2.63", "Mo -1.71 -2.55 -2.62", "Mo 1.84 2.46 -2.62", "Mo -0.87 -1.35 -4.85", "Mo 0.98 1.27 -4.85", "Mo 5.49 -0.04 -2.69", "Mo 1.87 -1.32 -4.82", "Mo 3.76 -2.66 -2.70", "Mo 3.69 1.25 -4.82", "Mo 4.59 -1.31 -4.83", "Mo -1.77 1.25 -4.82", "Mo 4.54 2.51 -2.69"]}, "run_times": ["the ground state of a slab in VASP, in PBEsol and then RPBE and then r²SCAN (69 atoms): 1,866 s on 16 vCPUs (Intel Xeon).", "a core hole of a slab in VASP, in PBEsol and then RPBE and then r²SCAN, 5 runs (69 atoms): 2,207 to 6,763 s each on 16 vCPUs (AMD EPYC, Intel Xeon)."]}